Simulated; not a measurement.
{"formula": "BaW2TeO9", "space_group": "P2_1", "property": "point defect", "of": {"defect": "W vacancy", "site_is_one_of": [["W", "2a", 0.2797, 0.5201, 0.2638], ["W", "2a", 0.2777, 0.6985, 0.8243]]}, "method": {"name": "r²SCAN supercell at one k-point, searched from several starting structures in PBEsol, corrected for its size, and set against HSE06's band edges", "program": "VASP 6.6.1, with our DFT code for the band edges and the permittivity, and pydefect 0.10.1 for the correction"}, "notes": ["Charges from +4 to −6 were calculated, in a supercell of 104 atoms whose images lie 11.6 Å apart. There, at one mean-value k-point, away from Γ, VASP relaxed 89 defect structures with PBEsol, and then, with r²SCAN, the best at each charge that the defect held. A relaxation stops, often at its first step in the second functional, once it is predicted to gain under 4 meV more in the first or 8 meV in the second, and that gain is counted. One that runs out of steps may have up to 50 meV left. The size correction (after Kumagai and Oba) uses a static permittivity of 13 to 23 by axis.", "The band edges are HSE06's, by our DFT code, 4.6 eV apart. Aligned by the mean electrostatic potential, HSE06's valence-band top lies 0.60 eV below r²SCAN's, and its conduction-band bottom 0.42 eV above r²SCAN's, whose gap is 3.59 eV with the supercell's settings. These values leave out spin–orbit coupling, which narrows the ground state's gap by 0.08 eV. Unless it is said below, a deep level stays put while those edges move, so its depth changes by that edge's shift.", "Each charge's spin was chosen at a k-point that splits degenerate levels, and in PBEsol unless another came close there, so a higher one may be the true one. Only the nearest neighbours are listed, so longer bonds may be left out.", "The remaining notes are on the crystal's structure and ground state.", "A real form can lie above another if it is made at high pressure or temperature. DFT can also misrank two forms, as r²SCAN puts rutile above anatase, and hcp Co above bcc.", "In a wide-gap oxide of Ti, V, Nb, Ta, Mo or W, the gap in r²SCAN is typically 0 to 15% below the measured edge of absorption, by our tests."], "caution": "Some of these results are doubtful; see the notes after them.", "values": {"stable_charges": null, "transition_levels": null}, "structure": {"cell": {"a": 5.518, "b": 7.471, "c": 8.914, "beta": 90.38}, "sites": [["Ba", "2a", 0.2339, 0, 0.4372], ["W", "2a", 0.2797, 0.5201, 0.2638], ["W", "2a", 0.2777, 0.6985, 0.8243], ["Te", "2a", 0.1231, 0.2588, 0.9134], ["O", "2a", 0.0117, 0.144, 0.7037], ["O", "2a", 0.0399, 0.4813, 0.8289], ["O", "2a", 0.0494, 0.3413, 0.1254], ["O", "2a", 0.2074, 0.6779, 0.0564], ["O", "2a", 0.2123, 0.7195, 0.6314], ["O", "2a", 0.2692, 0.3719, 0.416], ["O", "2a", 0.4668, 0.9047, 0.8562], ["O", "2a", 0.4826, 0.0463, 0.1712], ["O", "2a", 0.478, 0.6844, 0.3334]], "relaxed_in": "r²SCAN", "starting_structure": "a measured one from the Crystallography Open Database"}, "ground_state": {"method": "r²SCAN", "program": "our DFT code", "energy_above_hull_meV_per_atom": 8, "magnetic_order": "none"}, "notes_on_the_results": {"notes": ["The defect's levels aren't settled, since at a charge of −4 a run didn't finish or didn't settle.", "The study goes on without counting those runs of the defect, so none of the numbers below is settled. As the Fermi level rises through the gap, the defect's charge goes from +4 to +3, then +1, then −1, then −2, then −5, then −6. (+4/+3) lies 0.20 eV above the valence-band top and 4.41 eV below the conduction-band bottom. (+3/+1) lies 1.26 eV above the valence-band top and 3.35 eV below the conduction-band bottom. It takes more than one electron at once (negative U), and there the charge +2 lies 0.56 eV higher. (+1/−1) lies 1.51 eV above the valence-band top and 3.10 eV below the conduction-band bottom. It takes more than one electron at once (negative U), and there the charge 0 lies 0.50 eV higher. (−1/−2) lies 2.05 eV above the valence-band top and 2.56 eV below the conduction-band bottom. (−2/−5) lies 3.02 eV above the valence-band top and 1.59 eV below the conduction-band bottom. It takes more than one electron at once (negative U), and there the charge −3 lies 0.20 eV higher and −4 lies 0.15 eV higher. (−5/−6) lies 4.11 eV above the valence-band top and 0.50 eV below the conduction-band bottom.", "At a charge of −6, one Te atom nearby moves 1.1 Å towards the site, and then has 4 O at 1.81 to 2.18 Å. At a charge of −5, with one unpaired electron and 92% of the atoms' spin on one O, one Te atom nearby moves 1.1 Å towards the site, and then has 4 O at 1.82 to 2.20 Å. At a charge of −2, with two unpaired electrons and 93% of the atoms' spin on two O, one O atom nearby moves 1.6 Å, into the empty site, and then has 1 O at 1.24 Å. At a charge of −1, with one unpaired electron and 86% of the atoms' spin on two O, one O atom nearby moves 1.6 Å, into the empty site, and then has 2 O at 1.30 to 1.45 Å. At a charge of +1, with one unpaired electron and 83% of the atoms' spin on three O, one O atom nearby moves 1.3 Å, and then has 1 O at 1.32 Å, while 2 other O atoms move 0.8 to 0.9 Å, and 4 atoms have between them formed 2 O–O bonds of 1.24 to 1.32 Å.", "Formation energy, not settled: 4.80 eV with the Fermi level in mid-gap (1.60 eV at the valence-band top and −5.09 eV at the conduction-band bottom), under the conditions of growth that favour the defect most, with a chemical potential, counted from the element at 0 K, of −5.95 eV for W, in equilibrium with O₂ gas at 1000 K and 1 bar and solid WO₃ from the Materials Project. Under the conditions that favour it least, it costs 1.46 eV more. Where the energy is below zero, the defect would form until it had moved the Fermi level.", "At a charge of −1 the defect can capture an electron from the conduction-band bottom, which frees 2.56 eV. Its luminescence isn't settled, since with the atoms held the charge of −2 didn't stay on the defect, so these numbers are only for information. The atoms then move, by 7.6 amu^½ Å in mass-weighted distance, and give 2.57 eV to phonons, which is more than that, so it gives off no light. Of that relaxation, 0.20 eV is the correction for the cell's size, mostly for the ions' polarisation beyond it. The motion and its forces are only those within the cell. By the forces that set off that motion, the phonons' mean energy is 11 meV, and so the Huang–Rhys factor is 243. The two states' parabolas cross 0.00 eV up, which is the classical barrier to capture without light. Any error in HSE06's gap passes into these energies.", "At a charge of +4, +3, −1, −2, −3 and −4 at least one starting structure didn't settle, or rearranged the whole cell, and is left out. It didn't settle on every site, so a lower one may have been missed. At a charge of −4 or above, the vacancy's holes can bond the anions around it in many ways. So further starting structures brought those anions together, or moved one towards the empty site. The most promising new structures, if any, were also relaxed in r²SCAN, and count where it finds them clearly lower. A still lower one isn't ruled out. That near the valence-band top, and at so high a charge, (+4/+3) may not lie in the gap at all, given the error of the correction for the cell's size. At a charge of −6 the correction for the cell's size is 3.5 eV. It takes the charge as a point, and hasn't been tested here at so high a charge, so what rests on that state is less sure than usual.", "The remaining notes are on the crystal's structure and ground state.", "The crystal lies 8 meV per atom above another structure of this formula, in space group Pnma."], "on_the_method": {"known_error": "This sort of defect wasn't checked systematically, but donors' levels deeper than 0.1 eV were 0.4 eV from measured ones on average, and anion vacancies' 0.6 eV; formation energies were 0.5 eV off for Schottky and Frenkel pairs, nearly all in halides, and a like calculation of neutral oxygen vacancies was 0.8 eV off."}}, "run_times": {"this_property": ["Our DFT code, HSE06 single point with band energies (26 atoms, 16 k-points, bands at 5 k-points): 3.2 min on 16 vCPUs (AMD EPYC).", "Our DFT code, r²SCAN single point with band energies (26 atoms, 48 k-points, bands at 4 k-points): 15 s on 16 vCPUs (AMD EPYC).", "Our DFT code, r²SCAN DFPT Γ-point phonons, permittivity and Born charges with their ground state (26 atoms, 24 k-points, further k-points of its own for the field's response): 88 s on 16 vCPUs (AMD EPYC).", "pydefect, finite-size charge corrections, 88 runs: 2 to 3 s each on 4 vCPUs, summing to 3.9 min.", "Its runs, timed or not, include those on the perfect crystal, and any on an element, but not those behind its hull of competing phases."]}}